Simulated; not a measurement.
{"material": "amorphous SiO₂/largely crystalline HfO₂ with an oxide layer of 75% Tc and 25% Zr", "family": "dipole layers between amorphous silica and largely crystalline hafnia", "design": {"dopant": "Tc", "codopant": "Zr", "share": 25}, "added_cations_1e14_per_cm2": {"Tc": 5.44, "Zr": 1.81}, "method": "Learned potentials made this structure. NEP89 quenched the two films, and PET-MAD relaxed them, and then, with every mass set to 25 u, melted the middle of the stack at 5000 K, held it at 3200 K for 4.5 ps, cooled it to 1400 K in 9 ps and then to 100 K, and relaxed it. r²SCAN at 500 eV (PAW, Γ point, dipole correction) then relaxed it for up to 12 steps, towards 0.12 eV/Å. Atoms tagged 0 stayed where the potentials put them, and those tagged 2 moved as one body. The undoped stacks' and crystalline oxides' values were calculated beforehand in the DFT code, with the same PAW files. A threshold shift is the vacuum step of a blank, which is the same stack with a layer of HfO₂, less this stack's. In trials with Tc alone, no chain of bonds joined the silica to the hafnia in 8 of 11 cells. The shift of such a cell is that of two separate faces with the oxide between them, and not of a bonded gate stack.", "check_against_measurements": "This method missed its check: for six elements, differences between mean shifts were 0.32 V off, where 0.25 was allowed and predicting no change gives 0.44. That supports a large change's direction, and not its size. The other quantities are unchecked. No measured shift was compared for Tc. No measured shift was compared for Zr.", "limits": "There is no silicon channel, gate metal or fixed charge, and the layer was put at the interface by hand. The potentials have no explicit long-range electrostatics. PET-MAD's energies favour large dipoles more than r²SCAN's do, so it probably exaggerates differences between layers. The slab's free faces can set its gap. The melt's height is fixed by an assumed volume for each oxide, which the added thickness mostly repeats.", "note": "This is one small glass. Its step scatters from glass to glass by 0.6 to 1.2 V, depending on the layer, so only the mean of many is a prediction. A state's shares are as the DFT code divides it among the atoms, and another division would give other shares.", "zero_of_the_shifts": "The blank only adds HfO₂ to HfO₂, which should shift nothing, yet its vacuum step lies 0.26 ± 0.05 V from that of the stack with no layer, for an unknown cause. So the zero of these shifts is unsure by about that much, and those from the blank were mostly more negative than the measured ones. This layer's mean shift is negative from the blank and positive from the stack with no layer, so the calculation doesn't show which way it moves a threshold.", "r2SCAN": {"vacuum_step_hafnia_less_silica_eV": -0.661, "slab_gap_eV": 1.122, "highest_filled_state_shares": {"O": 0.95, "Si": 0.0, "Hf": 0.04, "Tc": 0.0, "Zr": 0.0}, "lowest_empty_state_shares": {"O": 0.51, "Si": 0.01, "Hf": 0.0, "Tc": 0.48, "Zr": 0.01}, "threshold_shift_V": -0.863, "largest_force_left_eV_per_angstrom": 0.603, "dopants": {"Tc": {"effective_coordination_number": 4.04, "oxygen_bond_angstrom": 1.728, "share_of_its_oxygens_on_Si": 0.04, "share_of_its_oxygens_on_Hf": 0.36}, "Zr": {"effective_coordination_number": 4.67, "oxygen_bond_angstrom": 2.039, "share_of_its_oxygens_on_Si": 0.0, "share_of_its_oxygens_on_Hf": 0.45}}, "Si_O_Si_bridges": 47, "oxygens_on_one_Si": 2, "O_O_bonds": 0}, "structure_from_the_learned_potentials": {"cell_angstrom": [10.5, 10.5, 32.0], "elements": "O Si Si O O O Si O O O O Si O Si Si O Si Si O O O Si Si O O O O O O O O O Si O O O Si Si O O O Si O O O O Si O Si O Si O O O O Si O O Si Si O O Si Si O O Si O Si O O O Hf O O Hf O O Hf O O O Hf Hf Hf O O Hf O O Hf O O Hf O O O Hf O O O O O O Hf Hf O O O O O O O O O O O Hf Hf O O O O O O Hf Hf O O Hf O O Hf Hf Hf O O O O Hf O Hf Hf Hf O O O O O O O O O O O O O Tc Tc O Zr O O O O O Tc O O O Tc Tc O O O Zr Tc", "tags": "110111100111101011111011101101111001010000000011000001100111110010010000122122112221122122111222111111122111211212221221112122122211222221111221111111111111111111111111111111111", "positions_angstrom": [[1.438, 2.518, 9.823], [1.688, 7.962, 9.503], [0.545, 3.571, 8.989], [0.382, 2.427, 12.328], [0.067, 4.669, 10.083], [8.26, 2.968, 12.138], [4.624, 2.545, 11.669], [4.433, 6.752, 5.402], [5.133, 9.379, 5.898], [8.362, 9.545, 10.644], [4.855, 5.495, 9.636], [10.091, 6.115, 10.606], [8.971, 0.415, 12.764], [8.955, 9.348, 7.039], [5.246, 10.216, 12.174], [5.259, 4.156, 5.458], [8.647, 6.455, 13.025], [8.166, 9.547, 12.273], [1.329, 8.987, 12.89], [4.937, 2.091, 10.109], [7.439, 5.565, 12.366], [8.358, 6.497, 8.292], [2.482, 9.63, 11.893], [5.644, 3.687, 12.164], [3.071, 3.017, 11.823], [4.256, 7.725, 7.84], [8.708, 6.473, 9.854], [9.969, 5.996, 12.198], [6.817, 6.023, 8.216], [4.951, 1.247, 12.591], [8.6, 8.096, 12.842], [6.627, 9.689, 12.798], [5.749, 0.799, 9.518], [9.848, 2.943, 8.015], [9.446, 10.3, 8.253], [3.917, 9.378, 12.605], [4.066, 5.213, 5.836], [1.721, 2.203, 11.402], [5.896, 3.523, 7.868], [5.955, 1.586, 5.943], [10.474, 4.151, 5.725], [6.244, 3.152, 6.322], [1.408, 8.662, 8.076], [2.59, 8.597, 5.835], [10.284, 9.016, 6.113], [8.441, 7.936, 7.612], [7.148, 4.106, 11.717], [9.63, 1.332, 10.441], [6.064, 0.06, 6.556], [7.864, 3.404, 6.136], [1.165, 8.214, 6.543], [2.559, 4.74, 5.388], [1.379, 4.453, 7.892], [7.334, 1.108, 9.418], [2.127, 0.66, 11.648], [1.242, 4.994, 6.34], [0.971, 6.608, 6.371], [2.51, 6.581, 9.397], [9.398, 1.814, 11.986], [8.712, 0.286, 9.628], [5.401, 10.106, 10.561], [7.109, 4.164, 10.092], [9.262, 3.897, 6.8], [3.867, 6.323, 8.629], [2.492, 8.969, 10.445], [5.434, 0.229, 8.056], [4.122, 8.143, 6.241], [0.397, 7.478, 10.295], [6.134, 4.733, 8.93], [9.126, 5.378, 7.442], [7.634, 10.082, 6.399], [3.843, 5.244, 7.435], [1.847, 7.394, 21.882], [5.59, 7.65, 24.795], [5.588, 10.373, 24.601], [9.196, 2.264, 22.027], [9.089, 7.649, 24.793], [7.341, 5.163, 26.556], [1.831, 4.208, 22.603], [0.414, 6.385, 23.05], [9.092, 10.373, 24.602], [0.339, 2.723, 26.606], [9.089, 3.87, 26.183], [9.065, 5.585, 22.438], [4.866, 7.736, 21.559], [3.838, 5.164, 26.556], [9.087, 2.399, 24.793], [10.289, 0.666, 19.447], [3.838, 7.972, 26.608], [7.339, 2.722, 26.612], [9.331, 9.431, 22.628], [8.455, 1.288, 18.238], [10.191, 9.952, 15.22], [9.091, 9.12, 26.185], [0.34, 7.972, 26.608], [0.34, 10.414, 26.559], [0.748, 9.045, 22.602], [8.497, 6.477, 16.46], [5.826, 5.871, 20.854], [4.55, 6.286, 17.842], [7.798, 3.858, 22.173], [3.773, 6.714, 22.901], [0.176, 1.089, 23.0], [0.338, 5.164, 26.556], [2.09, 3.87, 26.183], [5.769, 0.517, 22.424], [2.292, 2.822, 19.018], [8.761, 6.078, 14.558], [7.339, 10.412, 26.558], [4.55, 3.922, 19.241], [6.143, 9.087, 22.132], [9.091, 5.123, 24.599], [0.535, 7.824, 20.187], [2.09, 10.372, 24.601], [5.59, 5.124, 24.6], [5.59, 2.399, 24.796], [1.832, 5.836, 18.079], [5.59, 3.87, 26.183], [7.339, 6.535, 25.083], [3.866, 0.964, 22.947], [4.287, 0.881, 19.41], [8.986, 7.667, 21.813], [2.09, 2.398, 24.794], [6.33, 10.341, 17.507], [3.84, 2.723, 26.609], [3.839, 1.283, 25.084], [5.93, 4.584, 22.472], [7.34, 7.971, 26.61], [2.088, 5.123, 24.6], [2.09, 9.119, 26.184], [7.204, 6.183, 23.05], [3.963, 4.082, 22.264], [0.338, 6.534, 25.082], [5.59, 9.12, 26.185], [0.338, 1.284, 25.083], [2.089, 7.65, 24.792], [3.839, 10.414, 26.56], [2.432, 9.827, 15.33], [9.177, 0.068, 21.083], [2.0, 0.26, 22.243], [2.115, 2.417, 21.703], [7.338, 1.284, 25.085], [3.839, 6.535, 25.082], [3.85, 2.764, 20.657], [6.306, 3.083, 16.682], [3.246, 9.021, 21.858], [6.72, 0.314, 20.243], [7.963, 8.028, 19.455], [2.725, 8.378, 17.641], [8.064, 8.365, 16.27], [9.861, 2.431, 20.251], [3.364, 1.502, 16.789], [1.469, 0.199, 20.353], [5.643, 2.368, 21.472], [9.133, 5.641, 20.302], [7.56, 1.12, 23.006], [7.492, 3.533, 18.87], [2.018, 2.314, 17.388], [5.61, 10.31, 19.068], [1.789, 5.461, 21.196], [8.649, 10.17, 16.813], [9.834, 6.708, 17.997], [8.94, 4.069, 16.687], [0.62, 1.229, 17.482], [0.979, 7.521, 15.352], [6.947, 5.866, 17.354], [1.089, 9.066, 14.714], [10.331, 3.851, 22.607], [3.255, 7.171, 20.175], [1.681, 3.615, 16.377], [7.899, 2.775, 17.166], [9.449, 7.253, 19.646], [8.259, 1.539, 15.867], [5.182, 8.692, 19.508], [9.737, 9.545, 18.293], [6.131, 4.986, 18.95], [3.059, 6.918, 18.414]]}, "structure_after_r2SCAN": {"cell_angstrom": [10.5, 10.5, 32.0], "elements": "O Si Si O O O Si O O O O Si O Si Si O Si Si O O O Si Si O O O O O O O O O Si O O O Si Si O O O Si O O O O Si O Si O Si O O O O Si O O Si Si O O Si Si O O Si O Si O O O Hf O O Hf O O Hf O O O Hf Hf Hf O O Hf O O Hf O O Hf O O O Hf O O O O O O Hf Hf O O O O O O O O O O O Hf Hf O O O O O O Hf Hf O O Hf O O Hf Hf Hf O O O O Hf O Hf Hf Hf O O O O O O O O O O O O O Tc Tc O Zr O O O O O Tc O O O Tc Tc O O O Zr Tc", "tags": "110111100111101011111011101101111001010000000011000001100111110010010000122122112221122122111222111111122111211212221221112122122211222221111221111111111111111111111111111111111", "positions_angstrom": [[1.459, 2.53, 9.82], [1.684, 7.961, 9.504], [0.545, 3.571, 8.989], [0.414, 2.45, 12.318], [0.064, 4.671, 10.082], [8.28, 2.986, 12.132], [4.658, 2.572, 11.667], [4.433, 6.752, 5.402], [5.133, 9.379, 5.898], [8.384, 9.594, 10.642], [4.854, 5.493, 9.632], [10.084, 6.114, 10.622], [9.026, 0.44, 12.773], [8.955, 9.348, 7.039], [5.308, 10.245, 12.163], [5.259, 4.156, 5.458], [8.68, 6.497, 13.068], [8.216, 9.578, 12.271], [1.441, 8.997, 12.937], [4.962, 2.119, 10.103], [7.478, 5.579, 12.417], [8.358, 6.497, 8.292], [2.544, 9.651, 11.876], [5.668, 3.72, 12.166], [3.103, 3.032, 11.812], [4.256, 7.725, 7.84], [8.711, 6.482, 9.854], [9.978, 5.994, 12.217], [6.817, 6.023, 8.216], [4.994, 1.272, 12.579], [8.657, 8.128, 12.809], [6.68, 9.723, 12.794], [5.772, 0.829, 9.503], [9.848, 2.943, 8.015], [9.446, 10.3, 8.253], [3.985, 9.39, 12.555], [4.066, 5.213, 5.836], [1.751, 2.222, 11.4], [5.896, 3.523, 7.868], [5.955, 1.586, 5.943], [10.474, 4.151, 5.725], [6.244, 3.152, 6.322], [1.408, 8.662, 8.076], [2.59, 8.597, 5.835], [10.284, 9.016, 6.113], [8.441, 7.936, 7.612], [7.176, 4.141, 11.732], [9.638, 1.371, 10.435], [6.064, 0.06, 6.556], [7.864, 3.404, 6.136], [1.165, 8.214, 6.543], [2.559, 4.74, 5.388], [1.379, 4.453, 7.892], [7.353, 1.144, 9.375], [2.157, 0.676, 11.648], [1.242, 4.994, 6.34], [0.971, 6.608, 6.371], [2.514, 6.586, 9.399], [9.429, 1.842, 11.989], [8.726, 0.322, 9.62], [5.458, 10.139, 10.552], [7.116, 4.192, 10.103], [9.262, 3.897, 6.8], [3.867, 6.323, 8.629], [2.485, 8.985, 10.433], [5.434, 0.229, 8.056], [4.122, 8.143, 6.241], [0.402, 7.47, 10.304], [6.134, 4.733, 8.93], [9.126, 5.378, 7.442], [7.634, 10.082, 6.399], [3.843, 5.244, 7.435], [2.628, 7.592, 22.094], [6.395, 7.847, 25.012], [6.394, 10.57, 24.818], [9.964, 2.485, 22.27], [9.894, 7.846, 25.01], [8.146, 5.361, 26.773], [2.663, 4.367, 22.817], [1.218, 6.6, 23.275], [9.897, 10.57, 24.819], [1.144, 2.92, 26.823], [9.894, 4.068, 26.4], [9.884, 5.804, 22.666], [5.619, 7.97, 21.677], [4.644, 5.361, 26.774], [9.892, 2.596, 25.01], [11.018, 0.954, 19.656], [4.644, 8.169, 26.825], [8.144, 2.919, 26.829], [10.122, 9.635, 22.829], [9.074, 1.719, 18.382], [10.953, 10.284, 15.353], [9.896, 9.317, 26.402], [1.145, 8.169, 26.825], [1.145, 10.612, 26.776], [1.54, 9.26, 22.79], [9.173, 6.818, 16.481], [6.63, 6.175, 21.035], [5.131, 6.396, 17.912], [8.541, 4.072, 22.412], [4.594, 6.938, 23.078], [0.976, 1.301, 23.207], [1.143, 5.362, 26.774], [2.895, 4.067, 26.4], [6.542, 0.686, 22.659], [3.232, 2.892, 19.086], [8.793, 6.237, 14.622], [8.144, 10.61, 26.776], [5.359, 4.223, 19.511], [6.9, 9.282, 22.282], [9.896, 5.321, 24.816], [1.312, 8.003, 20.347], [2.895, 10.57, 24.819], [6.395, 5.321, 24.817], [6.395, 2.596, 25.013], [2.502, 5.682, 18.54], [6.395, 4.068, 26.4], [8.144, 6.732, 25.3], [4.642, 1.135, 23.179], [5.116, 1.028, 19.483], [9.822, 7.856, 22.047], [2.895, 2.595, 25.011], [7.141, 10.501, 17.601], [4.645, 2.92, 26.826], [4.644, 1.481, 25.302], [6.737, 4.91, 22.684], [8.145, 8.169, 26.827], [2.894, 5.321, 24.817], [2.895, 9.317, 26.401], [8.015, 6.437, 23.265], [4.83, 4.247, 22.445], [1.144, 6.731, 25.299], [6.395, 9.317, 26.402], [1.143, 1.481, 25.3], [2.894, 7.847, 25.009], [4.644, 10.611, 26.777], [2.978, 9.241, 15.292], [9.956, 0.288, 21.291], [2.775, 0.476, 22.411], [2.941, 2.613, 21.861], [8.144, 1.481, 25.302], [4.644, 6.732, 25.299], [4.685, 2.944, 20.795], [7.032, 3.442, 16.784], [3.998, 9.236, 21.969], [7.528, 0.416, 20.353], [8.848, 8.303, 19.743], [3.032, 8.226, 17.757], [8.918, 8.743, 16.272], [10.562, 2.692, 20.477], [3.935, 1.345, 16.848], [2.191, 0.439, 20.519], [6.411, 2.345, 21.52], [9.931, 5.807, 20.517], [8.344, 1.309, 23.222], [8.235, 4.005, 18.966], [2.813, 2.431, 17.477], [6.427, 10.445, 19.18], [2.599, 5.65, 21.444], [9.311, 10.562, 16.969], [10.539, 6.977, 18.138], [9.633, 4.508, 16.806], [1.246, 1.65, 17.667], [0.836, 7.518, 15.365], [7.709, 6.467, 17.626], [1.416, 8.992, 14.772], [11.136, 4.059, 22.82], [3.984, 7.359, 20.306], [2.687, 3.746, 16.441], [8.625, 3.166, 17.275], [10.253, 7.384, 19.818], [9.092, 1.952, 15.984], [5.966, 8.832, 19.617], [10.421, 9.95, 18.396], [6.856, 5.386, 19.091], [3.64, 6.903, 18.611]]}, "run_times": ["melt and quench of 2 cells with the learned potential PET-MAD, 64 runs (177 atoms): 2,389 to 5,946 s each on 4 vCPUs (AMD EPYC, Intel Xeon).", "r²SCAN relaxation, 128 runs (177 atoms): 175 to 1,146 s each on 16 vCPUs (AMD EPYC, Intel Xeon).", "HSE06 single point, 2 runs (177 atoms): 829 to 1,433 s each on 16 vCPUs (AMD EPYC, Intel Xeon)."]}